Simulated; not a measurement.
{"formula": "Hf(HPO3)2", "space_group": "P-3m1", "property": "Bader charges", "method": {"name": "r²SCAN+rVV10, with Bader's analysis of the density", "program": "our DFT code", "known_error": "In our tests on over 100 crystals, our DFT code's and VASP's mean charges of an element differed by 0.01 e in the median, and by about 0.3 e at most, in perchlorates, where our DFT code's match a calculation with all the electrons."}, "notes": ["A Bader charge is not an oxidation state: in a salt it's usually smaller, and in an alloy it also counts how the atoms share the space.", "Our own script averages the atoms' charges, and gives any maximum of the density on a bond between two like atoms of a non-metal or metalloid to those atoms.", "The values leave out spin–orbit coupling.", "The remaining notes are on the crystal's structure and ground state.", "The gap in r²SCAN+rVV10 is typically 20 to 30% too narrow, by our tests."], "structure": {"cell": {"a": 5.433, "c": 5.253}, "sites": [["Hf", "1a", 0, 0, 0], ["H", "2d", "1/3", "2/3", 0.4258], ["P", "2d", "1/3", "2/3", 0.6913], ["O", "6i", 0.1787, 0.8213, 0.7759]], "relaxed_in": "r²SCAN+rVV10", "starting_structure": "a calculated one, made by putting other elements into a structure from the Materials Project or the Crystallography Open Database and relaxing it with the learned potential PET-OMat"}, "values": {"mean_charges_e": {"Hf": 2.87, "H": -0.57, "P": 3.7, "O": -1.52}, "mean_basin_volumes_Å3": {"Hf": 9.8, "H": 9.2, "P": 3.5, "O": 16.5}}, "ground_state": {"method": "r²SCAN+rVV10", "program": "our DFT code", "energy_above_hull_meV_per_atom": 0, "magnetic_order": "none"}, "run_times": {"this_property": ["Our DFT code, r²SCAN+rVV10 single point with Bader charges (11 atoms, 336 k-points): 19 s on 4 vCPUs (Intel Xeon)."]}}